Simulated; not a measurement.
{"formula": "InRu2O6", "space_group": "P-3m1", "property": "band gap", "method": {"name": "HSE06, without phonons or spin–orbit coupling", "program": "dft", "known_error": "In our one test on a magnet of a 4d or 5d metal HSE06's gap was about 2 eV wider than the measured one, and in 44 magnetic insulators of 3d metals it missed by 0.7 eV on average."}, "notes": ["Whether the gap is direct is judged in the zone of the magnetic cell, which is twice as large as the crystal's primitive cell and folds its bands.", "HSE06 with spin–orbit coupling isn't set up here for magnets.", "Spin–orbit coupling, which is left out, may change this gap.", "The remaining notes are on the crystal's structure and ground state.", "Without a U, r²SCAN can turn an insulating oxide or halide with moments into a metal.", "r²SCAN can give a metal moments that are too large, or that the real one lacks, and can choose the wrong order."], "caution": "Some of these results are doubtful; see the notes after them.", "values": {"band_gap_eV": 0.59, "gap_type": "indirect", "least_direct_gap_eV": 1.04, "band_gap_with_spin_orbit_eV": null}, "structure": {"cell": {"a": 8.752, "c": 4.908}, "sites": [["In", "1a", 0, 0, 0], ["In", "2d", "1/3", "2/3", 0.4813], ["Ru", "6g", 0.3581, 0, 0], ["O", "6i", 0.127, 0.873, 0.8086], ["O", "6i", 0.2228, 0.7772, 0.2052], ["O", "6i", 0.4492, 0.5508, 0.7385]], "relaxed_in": "r²SCAN", "starting_structure": "a calculated one from the Alexandria database"}, "ground_state": {"method": "r²SCAN", "program": "dft", "energy_above_hull_meV_per_atom": 78, "band_gap_eV": 0.0, "magnetic_order": "antiferromagnetic"}, "notes_on_the_results": {"notes": ["HSE06 can hold up moments and open a false gap in a compound of a 4d or 5d metal that is really a metal, as many ruthenates and molybdates are.", "The structure was relaxed as a metal's, since r²SCAN leaves it no gap.", "The remaining notes are on the crystal's structure and ground state.", "The ground state leaves out spin–orbit coupling, which is strong on Ru, and can change or remove the moments, and with them the order and any gap."]}, "run_times": {"this_property": ["HSE06 single point with band energies, 2 runs (54 atoms, 9 k-points, bands at 4 k-points, spin-polarised): 13 to 15 min each on 32 vCPUs (AMD EPYC).", "PBEsol+U single point, 4 runs (54 atoms, 9 k-points, spin-polarised): 15 to 29 s each on 4 vCPUs, summing to 91 s.", "PBEsol+U search for the lowest filling of the orbitals (54 atoms, 9 k-points, spin-polarised, light settings): 3.6 min on 16 vCPUs (AMD EPYC).", "Together these used 16 vCPU-hours."]}}